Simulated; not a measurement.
{"material": "amorphous Si₂Tb₂O₇ on InP", "family": "amorphous insulators on silicon, germanium and other cubic channels", "design": {"channel": "InP", "host": "Si", "guest": "Tb", "share": 0.5, "nitrogen": 0}, "what": "one cell of amorphous Si₂Tb₂O₇", "formula": "Tb20O70Si20", "method": "Quenched from the melt with the learned potential PET-MAD, which also gave the vibrations, and relaxed with its cell in r²SCAN (our DFT code). The gap with vibrations is from one snapshot, so its difference from the gap at rest is noisy. A gap is at Γ. It passes over one filled level for every 20 anions, and up to as many empty ones that are spread over fewer than ten atoms. The optical permittivity is from r²SCAN in VASP.", "check_against_measurements": {"summary": "This method failed its check, against internal photoemission from one group on 12 channels and photoemission from seven groups on silicon. Between channels, a change in the insulator's conduction edge over the channel's valence edge was 0.68 eV off (root mean square), where 0.5 was allowed and predicting no change gives 0.70. A change of insulator was 0.69 eV off for electrons, against 0.64, and 0.87 for holes, against 0.92. Without silica, both were about twice as far off as predicting no change. Against internal photoemission, the conduction edges of insulators other than silica lay 0.5 eV too low on silicon, on average, and 0.5 eV too high on germanium. Barriers for holes were 0.7 eV too high on average, and Al₂O₃'s and HfO₂'s on silicon 0.9 to 2.3 eV too high. Nine of the alloy channels weren't compared, SiGe among them. The channel's gap, which the barrier for electrons subtracts, is unchecked, as are the density, the permittivity and the bonds.", "properties": {}}, "known_limit": "Where our DFT code holds a lanthanide's 4f shell in the core, it uses pslibrary's PAW files with an added f projector. That projector was set by agreement with VASP, so a repeat in VASP isn't wholly independent.", "caveats": ["The learned potential treated Tb as Y. DFT has Tb with its 4f shell in the core, so the edges leave out any 4f levels.", "By our own rule, a cell is partly crystallised if its cations' strongest Bragg peak is over half a perfect crystal's. Glassy ones have 0.15 to 0.4 of it, and some lie between.", "The hybrid's gaps of these glasses can miss those of real films by about 2 eV either way. Silica's is 9.9 eV against a measured 8.9 (Afanas'ev and Stesmans, 2000)."], "quench_ps": 14.1, "partly_crystallised": false, "density_g_cm3": 5.272, "optical_permittivity_zz": 3.011, "gap_ev": {"r2scan": 4.958, "hse06": 6.003, "dielectric_dependent_pbe0": 7.54, "dielectric_dependent_pbe0_with_vibrations": 7.378}, "cations": {"Si": {"anions_around": 4.05, "median_bond_angstrom": 1.632}, "Tb": {"anions_around": 7.1, "median_bond_angstrom": 2.359}}, "largest_force_left_ev_angstrom": 0.026, "structure_from_learned_potential": {"lattice_angstrom": [[11.54, 0.0, 0.0], [0.0, 11.54, 0.0], [0.0, 0.0, 11.54]], "sites_fractional": [["Si", 0.6228, 0.047, 0.2806], ["O", 0.8271, 0.9586, 0.933], ["O", 0.7319, 0.2163, 0.5046], ["Si", 0.9853, 0.035, 0.6171], ["O", 0.2249, 0.8611, 0.1341], ["O", 0.7812, 0.4324, 0.5475], ["O", 0.0662, 0.3469, 0.6705], ["Tb", 0.4496, 0.9471, 0.4674], ["O", 0.4137, 0.5499, 0.4408], ["O", 0.711, 0.7563, 0.8906], ["O", 0.4924, 0.5975, 0.6647], ["O", 0.1063, 0.0277, 0.2237], ["O", 0.4525, 0.7578, 0.4892], ["O", 0.6326, 0.1703, 0.755], ["Tb", 0.8435, 0.6242, 0.8301], ["Si", 0.9403, 0.9286, 0.4127], ["Tb", 0.1335, 0.172, 0.3513], ["O", 0.5334, 0.3806, 0.9557], ["Si", 0.1431, 0.4601, 0.4664], ["Tb", 0.2281, 0.2362, 0.6371], ["O", 0.7255, 0.1409, 0.2609], ["Si", 0.8434, 0.2196, 0.2433], ["Si", 0.1148, 0.1589, 0.9197], ["O", 0.0634, 0.3534, 0.413], ["Tb", 0.7684, 0.7748, 0.2821], ["O", 0.8197, 0.3605, 0.2621], ["O", 0.7616, 0.8424, 0.1096], ["O", 0.3111, 0.0807, 0.2038], ["O", 0.2491, 0.4152, 0.5421], ["Tb", 0.6882, 0.349, 0.6943], ["Tb", 0.795, 0.1274, 0.8518], ["O", 0.5289, 0.2506, 0.5771], ["O", 0.2872, 0.2066, 0.457], ["O", 0.8886, 0.0113, 0.5167], ["Si", 0.2917, 0.1991, 0.129], ["Si", 0.6671, 0.4146, 0.9476], ["O", 0.0601, 0.1435, 0.5664], ["Tb", 0.9963, 0.7092, 0.5864], ["O", 0.5693, 0.3419, 0.3795], ["O", 0.9245, 0.0429, 0.7403], ["O", 0.862, 0.2662, 0.713], ["Tb", 0.5369, 0.6743, 0.832], ["Si", 0.4881, 0.6876, 0.1381], ["O", 0.1411, 0.6484, 0.0538], ["O", 0.0402, 0.4371, 0.1514], ["Si", 0.2334, 0.9616, 0.2243], ["Si", 0.5015, 0.9572, 0.0575], ["Tb", 0.3402, 0.9768, 0.7933], ["Tb", 0.9124, 0.3926, 0.0283], ["O", 0.4767, 0.8298, 0.1178], ["Si", 0.0043, 0.6851, 0.0742], ["O", 0.1988, 0.5212, 0.3456], ["O", 0.5483, 0.0406, 0.1624], ["Tb", 0.2928, 0.7789, 0.9877], ["Tb", 0.9648, 0.5097, 0.3043], ["Si", 0.1698, 0.9003, 0.5281], ["O", 0.636, 0.9202, 0.3383], ["Tb", 0.3026, 0.6975, 0.3725], ["O", 0.9922, 0.8177, 0.0269], ["O", 0.9586, 0.6768, 0.2101], ["O", 0.2959, 0.906, 0.3436], ["O", 0.1988, 0.8761, 0.8603], ["O", 0.5475, 0.1148, 0.3882], ["O", 0.0397, 0.549, 0.4984], ["O", 0.748, 0.3042, 0.9124], ["O", 0.8886, 0.1943, 0.1123], ["O", 0.3629, 0.6531, 0.1979], ["O", 0.9198, 0.597, 0.0023], ["O", 0.392, 0.1711, 0.7342], ["O", 0.5134, 0.0143, 0.6302], ["O", 0.0176, 0.2665, 0.8906], ["O", 0.6255, 0.5998, 0.4853], ["Tb", 0.0194, 0.8952, 0.8478], ["O", 0.8833, 0.9423, 0.288], ["O", 0.6104, 0.9468, 0.9669], ["Tb", 0.9472, 0.9842, 0.1147], ["Tb", 0.3715, 0.3654, 0.3818], ["O", 0.2512, 0.2945, 0.2293], ["O", 0.7998, 0.5832, 0.3727], ["O", 0.7217, 0.4616, 0.0672], ["O", 0.1753, 0.7621, 0.5101], ["O", 0.4728, 0.4264, 0.1821], ["O", 0.2821, 0.9646, 0.5778], ["O", 0.675, 0.4997, 0.8315], ["O", 0.4143, 0.2357, 0.0751], ["O", 0.6027, 0.6576, 0.2158], ["O", 0.3899, 0.9903, 0.9834], ["O", 0.3171, 0.4317, 0.009], ["Si", 0.4343, 0.3745, 0.0549], ["Si", 0.5161, 0.1447, 0.6782], ["O", 0.1921, 0.1981, 0.0298], ["O", 0.4162, 0.8058, 0.8304], ["O", 0.8158, 0.6399, 0.6156], ["O", 0.4787, 0.6383, 0.0072], ["Si", 0.6048, 0.23, 0.455], ["O", 0.1814, 0.1298, 0.8016], ["Si", 0.9743, 0.3373, 0.7711], ["Si", 0.4936, 0.6255, 0.5299], ["Tb", 0.2188, 0.501, 0.1435], ["Si", 0.7277, 0.8676, 0.9767], ["O", 0.924, 0.4515, 0.8295], ["O", 0.0834, 0.9553, 0.4257], ["O", 0.0667, 0.9156, 0.634], ["O", 0.9365, 0.1832, 0.3421], ["Si", 0.7597, 0.5671, 0.5104], ["O", 0.0324, 0.0559, 0.9611], ["O", 0.9072, 0.7966, 0.4441], ["Tb", 0.9113, 0.2752, 0.5147], ["Tb", 0.6477, 0.4705, 0.2507], ["O", 0.9769, 0.7309, 0.7681]]}, "structure_after_r2scan": {"lattice_angstrom": [[11.561, 0.017, -0.316], [0.017, 11.555, 0.116], [-0.316, 0.116, 11.469]], "sites_fractional": [["Si", 0.6251, 0.044, 0.2863], ["O", 0.8156, 0.9598, 0.926], ["O", 0.7335, 0.213, 0.5111], ["Si", 0.99, 0.0357, 0.6115], ["O", 0.2458, 0.837, 0.1848], ["O", 0.7713, 0.4347, 0.5424], ["O", 0.0737, 0.3551, 0.6722], ["Tb", 0.4466, 0.9557, 0.4815], ["O", 0.4171, 0.5547, 0.4297], ["O", 0.7038, 0.7606, 0.8799], ["O", 0.4992, 0.6116, 0.6514], ["O", 0.1028, 0.0213, 0.211], ["O", 0.4489, 0.7656, 0.4699], ["O", 0.644, 0.1698, 0.7618], ["Tb", 0.8374, 0.6319, 0.8174], ["Si", 0.9317, 0.935, 0.4103], ["Tb", 0.1315, 0.1702, 0.3539], ["O", 0.5328, 0.3679, 0.9525], ["Si", 0.1494, 0.4612, 0.4673], ["Tb", 0.2314, 0.239, 0.6435], ["O", 0.7197, 0.1445, 0.2622], ["Si", 0.8396, 0.2176, 0.2412], ["Si", 0.1102, 0.1605, 0.9222], ["O", 0.0708, 0.3526, 0.4133], ["Tb", 0.762, 0.7734, 0.2833], ["O", 0.8232, 0.3564, 0.2726], ["O", 0.7624, 0.8393, 0.1027], ["O", 0.3116, 0.0727, 0.2133], ["O", 0.259, 0.4163, 0.5459], ["Tb", 0.6918, 0.3503, 0.6967], ["Tb", 0.8223, 0.1379, 0.8577], ["O", 0.5292, 0.2414, 0.5795], ["O", 0.2877, 0.2043, 0.4653], ["O", 0.8843, 0.0146, 0.5136], ["Si", 0.2946, 0.1927, 0.1355], ["Si", 0.6624, 0.4151, 0.9451], ["O", 0.061, 0.1483, 0.5652], ["Tb", 0.0071, 0.7121, 0.5848], ["O", 0.5665, 0.3379, 0.3841], ["O", 0.9308, 0.0471, 0.733], ["O", 0.8698, 0.2743, 0.7079], ["Tb", 0.5285, 0.6782, 0.8276], ["Si", 0.4921, 0.6727, 0.1344], ["O", 0.1414, 0.6484, 0.0547], ["O", 0.0424, 0.4335, 0.1502], ["Si", 0.2274, 0.9608, 0.2377], ["Si", 0.499, 0.9465, 0.0634], ["Tb", 0.3318, 0.9768, 0.7987], ["Tb", 0.9112, 0.4011, 0.0197], ["O", 0.4803, 0.8163, 0.1205], ["Si", 0.0059, 0.6867, 0.0728], ["O", 0.198, 0.522, 0.3437], ["O", 0.547, 0.0312, 0.1663], ["Tb", 0.2887, 0.7821, 0.0016], ["Tb", 0.9695, 0.5109, 0.3013], ["Si", 0.1785, 0.9065, 0.5103], ["O", 0.6453, 0.9177, 0.3445], ["Tb", 0.2947, 0.7054, 0.3518], ["O", 0.9967, 0.8212, 0.0266], ["O", 0.9684, 0.6783, 0.2088], ["O", 0.2698, 0.9307, 0.3787], ["O", 0.1906, 0.8881, 0.8791], ["O", 0.5498, 0.1092, 0.3912], ["O", 0.0466, 0.5484, 0.4979], ["O", 0.7508, 0.315, 0.9017], ["O", 0.875, 0.1964, 0.1082], ["O", 0.3668, 0.6381, 0.1865], ["O", 0.9169, 0.6021, 0.9985], ["O", 0.3999, 0.1676, 0.743], ["O", 0.5188, 0.009, 0.6471], ["O", 0.0199, 0.2754, 0.8909], ["O", 0.6312, 0.6201, 0.4749], ["Tb", 0.0133, 0.8973, 0.8437], ["O", 0.8723, 0.9477, 0.2826], ["O", 0.5964, 0.9389, 0.9661], ["Tb", 0.9342, 0.9801, 0.11], ["Tb", 0.3723, 0.3644, 0.3903], ["O", 0.2585, 0.2896, 0.2321], ["O", 0.8049, 0.5828, 0.37], ["O", 0.722, 0.4552, 0.0681], ["O", 0.1755, 0.7666, 0.4974], ["O", 0.4777, 0.4194, 0.1738], ["O", 0.2834, 0.9637, 0.5911], ["O", 0.6652, 0.5045, 0.8309], ["O", 0.4131, 0.2264, 0.0774], ["O", 0.6082, 0.6473, 0.2167], ["O", 0.3776, 0.9782, 0.9982], ["O", 0.3141, 0.4205, 0.0003], ["Si", 0.4344, 0.3647, 0.0488], ["Si", 0.5229, 0.1406, 0.6902], ["O", 0.1878, 0.19, 0.0384], ["O", 0.3962, 0.8003, 0.8382], ["O", 0.8254, 0.6391, 0.6104], ["O", 0.4882, 0.6262, 0.0037], ["Si", 0.6046, 0.2246, 0.4605], ["O", 0.1801, 0.1328, 0.8096], ["Si", 0.9802, 0.3483, 0.7667], ["Si", 0.4979, 0.6355, 0.5145], ["Tb", 0.2232, 0.4915, 0.1382], ["Si", 0.719, 0.8681, 0.9693], ["O", 0.9263, 0.4611, 0.8207], ["O", 0.0723, 0.9681, 0.4213], ["O", 0.0722, 0.9168, 0.6266], ["O", 0.9374, 0.1776, 0.3405], ["Si", 0.7616, 0.5707, 0.5047], ["O", 0.0128, 0.0676, 0.9549], ["O", 0.9058, 0.8009, 0.4416], ["Tb", 0.9094, 0.281, 0.5082], ["Tb", 0.6504, 0.4606, 0.2522], ["O", 0.9795, 0.7318, 0.7677]]}, "run_times": ["r²SCAN and HSE06 on the channel's crystal in our DFT code (8 atoms): 28 s on 16 vCPUs (AMD EPYC).", "melt, quench and vibrations of the glass with PET-MAD, 6 runs (110 atoms): 1,655 to 3,302 s each on 4 vCPUs (AMD EPYC).", "r²SCAN relaxation of the glass in our DFT code, 6 runs (110 atoms): 213 to 869 s each on 16 vCPUs (AMD EPYC, Intel Xeon).", "levels of the glass in our DFT code, once with HSE06 and twice with dielectric-dependent PBE0, 6 runs (110 atoms): 219 to 631 s each on 16 vCPUs (AMD EPYC, Intel Xeon).", "melt and quench of the insulator on the channel with PET-MAD, 10 runs (243 atoms): 1,167 to 7,077 s each on 16 vCPUs (AMD EPYC).", "r²SCAN relaxation of the stack in our DFT code, 10 runs (243 atoms): 232 to 1,166 s each on 16 vCPUs (Intel Xeon)."]}